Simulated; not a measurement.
{"formula": "SrPd6Al4", "space_group": "P-6m2", "property": "Bader charges", "method": {"name": "r²SCAN, with Bader's analysis of the density", "program": "our DFT code", "known_error": "In our tests on over 100 crystals, our DFT code's and VASP's mean charges of an element differed by 0.01 e in the median, and by about 0.3 e at most, in perchlorates, where our DFT code's match a calculation with all the electrons."}, "notes": ["Sites are numbered by element in the order of the structure's list, and are given only where an element's atoms differ by 0.05 e or more.", "A Bader charge is not an oxidation state: in a salt it's usually smaller, and in an alloy it also counts how the atoms share the space.", "Our own script averages the atoms' charges, and gives any maximum of the density on a bond between two like atoms of a non-metal or metalloid to those atoms.", "Electrons between the atoms, as in an electride, count as an atom's unless the density has a maximum there."], "values": {"mean_charges_e": {"Sr": 1.38, "Pd": -1.31, "Al": 1.62}, "charges_of_unlike_sites_e": {"Pd1": -1.4, "Pd2": -1.22, "Al1": 1.91, "Al2": 1.52}, "mean_basin_volumes_Å3": {"Sr": 17.4, "Pd": 22.2, "Al": 8.0}}, "structure": {"cell": {"a": 7.301, "c": 3.953}, "sites": [["Sr", "1a", 0, 0, 0], ["Pd", "3j", 0.5323, 0.4677, 0], ["Pd", "3k", 0.2013, 0.7987, 0.5], ["Al", "1c", "1/3", "2/3", 0], ["Al", "3k", 0.7953, 0.2047, 0.5]], "relaxed_in": "r²SCAN", "starting_structure": "a calculated one from the Alexandria database"}, "ground_state": {"method": "r²SCAN", "program": "our DFT code", "energy_above_hull_meV_per_atom": 31, "magnetic_order": "none"}, "run_times": {"this_property": ["Our DFT code, r²SCAN single point with Bader charges (11 atoms, 637 k-points): 48 s on 4 vCPUs (AMD EPYC)."]}}